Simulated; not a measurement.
{"formula": "C24H32N10NiO10", "space_group": "P-1", "property": "relaxed structure and formation energy", "method": {"name": "r²SCAN+rVV10", "program": "dft", "known_error": "On molecular and organic crystals with hydrogen in our tests, none with a Hubbard U, it put 14 formation energies 0.1 eV per atom below their measured enthalpies, and made volumes 5% too small, on average. Its competing phases and elements may have used any of our builds. Put on one zero, their energies agreed within 0.13 meV per atom in nine of ten, but about one magnetic run in fifty ended in another state."}, "notes": ["The hull is built from a list of measured and predicted phases of these elements, in the same method. Most of those were relaxed by a learned potential and then loosely by DFT, which in a few left the potential's cell as it was.", "In our tests the cohesive energies of 22 transition metals missed by 0.4 eV per atom on average, and a compound carries its elements' errors in proportion.", "The formation energy leaves out zero-point energy, which matters with so much hydrogen, and in our tests those of compounds rich in N–H bonds lay 0.06 to 0.19 eV per atom below their measured enthalpies.", "The cohesive energy is relative to free atoms, and not to free molecules.", "An organic compound can lie far above the hull and still keep, since its bonds change only over high barriers.", "The groups are judged by their atoms' distances, and leave out bonds to metals.", "A label such as C1 counts that element's sites, in the structure's order.", "The formation energy is relative to ferromagnetic fcc Ni, graphite, O₂ molecules, N₂ molecules and H₂ molecules.", "Our list of phases has no other structure of this formula, so none was compared.", "Without a U, the gap in r²SCAN+rVV10 of a compound with moments on an open d shell can be several times too narrow.", "r²SCAN+rVV10 can choose the wrong magnetic order, or give one to a crystal that really has none."], "caution": "Some of these results are doubtful; see the notes after them.", "values": {"formation_energy_eV_per_atom": -0.378, "energy_above_hull_meV_per_atom": 153, "cohesive_energy_eV_per_atom": 4.81, "band_gap_eV": 2.58, "gap_is_direct": false, "least_direct_gap_eV": 2.6, "density_g_per_cm3": 1.65, "volume_Å3_per_atom": 8.89, "magnetic_order": "ferromagnetic", "kind_of_order_is_decided_in_this_method": false, "net_moment_μB_per_formula_unit": 2.0, "covalent_groups_of_non_metals_per_formula_unit": {"C6H4NO2": 2, "C6H6N4": 2, "H2O": 6}, "dimensions_of_bonding": 0, "is_polar": false, "nearest_neighbours_Å": {"O–H": 0.98, "N–H": 1.04, "C–H": 1.07, "C–O": 1.26, "C–N": 1.33, "C–C": 1.37, "Ni–N": 2.08}, "neighbours": {"Ni": "4 N (2 at 2.08 and 2 at 2.09 Å) and 2 O at 2.11 Å [NiN₄O₂ octahedron, angles 81 to 99°]", "C1": "3 C (2 at 1.39 and 1 at 1.50 Å)", "C2": "2 O at 1.26 Å (125° apart) and 1 C at 1.50 Å", "C3 and C4": "1 H at 1.08 Å and 2 C at 1.38 to 1.39 Å (C–C–C 119°)", "C5, C6, C7, C8, C11 and C12": "1 H at 1.07 to 1.09 Å, 1 N at 1.34 to 1.37 Å and 1 C at 1.37 to 1.39 Å (N–C–C 106 to 123°)", "C9 and C10": "2 N at 1.33 to 1.35 Å and 1 C at 1.43 Å", "O1": "2 H at 0.99 and 1.00 Å (107° apart) and 1 Ni at 2.11 Å", "O2 and O3": "1 C at 1.26 Å", "O4 and O5": "2 H at 0.98 to 0.99 Å (105 to 107° apart)", "N1 and N2": "2 C at 1.33 to 1.37 Å (106° apart) and 1 Ni at 2.08 to 2.09 Å", "N3": "2 C at 1.34 Å (118° apart)", "N4 and N5": "1 H at 1.04 to 1.05 Å and 2 C at 1.34 to 1.37 Å (C–N–C 107°)", "H1 and H2": "1 O at 0.99 to 1.00 Å, facing 1 O at 1.64 to 1.75 Å (O–H···O 172 to 173°)", "H3, H4, H5, H7, H10, H13, H14 and H16": "1 C at 1.07 to 1.09 Å", "H6, H8 and H9": "1 O at 0.98 Å, facing 1 O at 1.79 to 1.85 Å (O–H···O 166 to 175°)", "H11": "1 O at 0.99 Å, facing 1 N at 1.83 Å (O–H···N 168°)", "H12 and H15": "1 N at 1.04 to 1.05 Å, facing 1 O at 1.66 to 1.69 Å (N–H···O 173 to 175°)"}, "lowest_mixture_of_other_formulas": [{"formula": "NH4CH2O2N", "space_group": "Ibam", "share_of_atoms": 0.643, "formation_energy_eV_per_atom": -0.731, "structure_is_from": "the Materials Project"}, {"formula": "C", "share_of_atoms": 0.253}, {"formula": "NH3·H2O", "space_group": "Pbca", "share_of_atoms": 0.091, "formation_energy_eV_per_atom": -0.675}, {"formula": "Ni", "share_of_atoms": 0.013}], "energy_above_that_mixture_meV_per_atom": 153}, "structure": {"cell": {"a": 8.615, "b": 9.222, "c": 9.736, "alpha": 104.45, "beta": 101.37, "gamma": 107.07}, "sites": [["Ni", "1a", 0, 0, 0], ["C", "2i", 0.0662, 0.5176, 0.3505], ["C", "2i", 0.1174, 0.581, 0.7319], ["C", "2i", 0.1402, 0.6761, 0.3575], ["C", "2i", 0.1658, 0.4518, 0.4265], ["C", "2i", 0.1924, 0.3827, 0.0586], ["C", "2i", 0.2828, 0.8415, 0.099], ["C", "2i", 0.3103, 0.7597, 0.4357], ["C", "2i", 0.3334, 0.5449, 0.5035], ["C", "2i", 0.3336, 0.2344, 0.105], ["C", "2i", 0.3578, 0.0905, 0.1156], ["C", "2i", 0.3613, 0.4774, 0.1054], ["C", "2i", 0.4563, 0.9081, 0.158], ["O", "2i", 0.028, 0.9568, 0.7843], ["O", "2i", 0.1694, 0.7269, 0.7416], ["O", "2i", 0.2077, 0.5111, 0.7848], ["O", "2i", 0.2364, 0.2114, 0.7162], ["O", "2i", 0.2514, 0.1104, 0.4279], ["N", "2i", 0.1758, 0.2311, 0.059], ["N", "2i", 0.2218, 0.9561, 0.0728], ["N", "2i", 0.4071, 0.6958, 0.5071], ["N", "2i", 0.4491, 0.3812, 0.1343], ["N", "2i", 0.5013, 0.0662, 0.1672], ["H", "2i", 0.0822, 0.0752, 0.2933], ["H", "2i", 0.0688, 0.8667, 0.7631], ["H", "2i", 0.0681, 0.7348, 0.3028], ["H", "2i", 0.0839, 0.4147, 0.0242], ["H", "2i", 0.1132, 0.3311, 0.4292], ["H", "2i", 0.1611, 0.1312, 0.7464], ["H", "2i", 0.2008, 0.719, 0.0737], ["H", "2i", 0.2395, 0.1415, 0.5282], ["H", "2i", 0.2091, 0.3084, 0.743], ["H", "2i", 0.3704, 0.8829, 0.441], ["H", "2i", 0.3669, 0.1809, 0.4372], ["H", "2i", 0.3757, 0.8492, 0.7968], ["H", "2i", 0.4116, 0.4967, 0.5662], ["H", "2i", 0.4266, 0.6013, 0.1194], ["H", "2i", 0.4187, 0.5859, 0.835], ["H", "2i", 0.4499, 0.1409, 0.8055]], "relaxed_in": "r²SCAN+rVV10", "before_relaxation": {"source": "a measured one from the Crystallography Open Database", "space_group": "P-1", "cell": {"a": 8.695, "b": 9.414, "c": 10.257, "alpha": 105.28, "beta": 100.79, "gamma": 107.75}, "sites": [["Ni", "1a", 0, 0, 0], ["C", "2i", 0.0631, 0.5257, 0.3493], ["C", "2i", 0.1202, 0.5734, 0.7314], ["C", "2i", 0.1371, 0.6807, 0.3572], ["C", "2i", 0.1609, 0.4623, 0.4191], ["C", "2i", 0.1947, 0.3801, 0.0575], ["C", "2i", 0.2833, 0.8521, 0.1003], ["C", "2i", 0.3063, 0.7647, 0.4326], ["C", "2i", 0.3275, 0.5555, 0.4929], ["C", "2i", 0.3331, 0.2378, 0.1049], ["C", "2i", 0.3562, 0.0953, 0.1157], ["C", "2i", 0.3613, 0.4755, 0.1066], ["C", "2i", 0.4542, 0.9195, 0.1563], ["O", "2i", 0.0331, 0.9501, 0.7951], ["O", "2i", 0.1722, 0.7185, 0.7482], ["O", "2i", 0.2097, 0.5035, 0.7757], ["O", "2i", 0.2318, 0.1967, 0.7176], ["O", "2i", 0.246, 0.1197, 0.4364], ["N", "2i", 0.1765, 0.2303, 0.0571], ["N", "2i", 0.221, 0.9633, 0.0754], ["N", "2i", 0.4024, 0.7044, 0.4994], ["N", "2i", 0.4477, 0.3829, 0.1365], ["N", "2i", 0.4992, 0.075, 0.1658], ["H", "2i", 0.0539, 0.0856, 0.2835], ["H", "2i", 0.0626, 0.8684, 0.7748], ["H", "2i", 0.0749, 0.7284, 0.3129], ["H", "2i", 0.1067, 0.4118, 0.0287], ["H", "2i", 0.1153, 0.3581, 0.4165], ["H", "2i", 0.134, 0.1616, 0.7423], ["H", "2i", 0.2182, 0.7463, 0.0816], ["H", "2i", 0.2328, 0.1765, 0.5194], ["H", "2i", 0.2397, 0.2923, 0.737], ["H", "2i", 0.3553, 0.869, 0.4365], ["H", "2i", 0.3585, 0.1739, 0.4447], ["H", "2i", 0.39, 0.8532, 0.8202], ["H", "2i", 0.3912, 0.5116, 0.541], ["H", "2i", 0.4073, 0.5825, 0.1177], ["H", "2i", 0.4336, 0.5847, 0.84], ["H", "2i", 0.474, 0.1303, 0.8172]]}}, "measured": ["Measured at 298 K: a = 8.695 Å, b = 9.414 Å, c = 10.257 Å, α = 105.28°, β = 100.79° and γ = 107.75° (Atencio et al., Dalton transactions, 2004; COD 7013702). The relaxed volume is 7.2% smaller. In the measured cell, the relaxed fractional coordinates put every atom but H within 0.18 Å of its measured place, and every H within 0.43 Å. A measured place of H is often rough, above all where it was found with X-rays, which hardly see H and put it too near the atom that it is bonded to."], "notes_on_the_results": {"notes": ["DFT reaches this structure both by itself and after a learned potential has taken the relaxation's first steps. No distortion of lower symmetry was looked for, except any that an order of spins or orbitals brings, so the crystal may be unstable against one.", "Its volume ends 7% smaller than in the measured structure from which it began. The calculation leaves out thermal and zero-point expansion.", "The strongest bonds, judged by their lengths, form separate NiC₁₂O₂N₈H₁₆, C₆H₄O₂N and H₂O groups, and the shortest contact between those is O–H at 1.64 Å. Between atoms other than H it is O–O at 2.64 Å.", "The magnetic order is undecided, since the lowest states are too close to rank with confidence. The spins lie 8.6 Å or more apart and hardly couple, so they would be paramagnetic at all but the lowest temperatures.", "The band gap is indirect, from Γ to a point near k = (−0.1, 0.32, 0.33). Both edges of the gap belong to the minority spin. The least direct gap within one spin lies at a point near k = (0, 0.19, 0.2). Here k is in the reciprocal axes of the conventional cell."]}, "run_times": {"relaxation_and_ground_state": ["The learned potential PET-OMat, first guess at the structure, which DFT may not use (77 atoms): 55 s on 4 vCPUs (AMD EPYC).", "r²SCAN+rVV10 single point, 18 runs: from 8 s (77 atoms, 12 k-points, spin-polarised, light settings) to 79 s (77 atoms, 64 k-points, spin-polarised) on 16 vCPUs, summing to 6.4 min.", "r²SCAN+rVV10 relaxation, 5 runs (spin-polarised): from 16 s (77 atoms, 18 k-points, 2 steps) to 60 s (77 atoms, 18 k-points, 13 steps) on 16 vCPUs (AMD EPYC), summing to 3.7 min.", "r²SCAN+rVV10 single point with band energies, 3 runs (77 atoms, 64 k-points, spin-polarised): from 40 s (bands at 15 k-points) to 65 s (bands at 77 k-points) on 16 vCPUs (AMD EPYC), summing to 2.5 min.", "Together these used 3.4 vCPU-hours."]}}